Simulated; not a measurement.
{"formula": "Sc2HfIr", "space_group": "Cmcm", "property": "plasma frequency and Fermi velocity", "method": {"name": "r²SCAN", "program": "The DFT code and BoltzTraP2 26.3.1", "known_error": "In our tests on 28 metals, its plasma frequencies missed the measured ones by 13% in the median and were mostly too high, most of all in the magnets Fe and FeSn, at 1.7 and 2.6 times the measured."}, "notes": ["BoltzTraP2 interpolated the bands from 1540 irreducible k-points. The sums over the Fermi surface are at 300 K, without spin–orbit coupling. The plasma frequency is Drude's, unscreened. All electrons are taken to have one mean free path λ, which isn't calculated. Correlations that make electrons heavier are left out."], "values": {"plasma_frequency_eV": 2.89, "rms_fermi_velocity_1e5_m_per_s": 2.95, "resistivity_times_mean_free_path_1e-16_ohm_m2": 18.4, "lowest_plasma_frequency_eV": 1.87, "highest_plasma_frequency_eV": 4.1, "resistivity_times_mean_free_path_along_best_axis_1e-16_ohm_m2": 9.68, "resistivity_times_mean_free_path_along_worst_axis_1e-16_ohm_m2": 45.2}, "structure": {"cell": {"a": 3.44, "b": 11.072, "c": 8.804}, "sites": [["Sc", "8f", 0, 0.1356, 0.0644], ["Hf", "4c", 0, 0.4375, 0.25], ["Ir", "4c", 0, 0.7556, 0.25]], "relaxed_in": "r²SCAN", "starting_structure": "a calculated one from the Alexandria database"}, "ground_state": {"method": "r²SCAN", "program": "dft", "energy_above_hull_meV_per_atom": 109, "magnetic_order": "none"}, "notes_on_the_results": {"notes": ["The plasma frequency is 4.10 eV along a, 2.18 along c and 1.87 along b, with a root mean square of 2.89. On their own k-mesh, these sums have 0.77 states per eV and atom at the Fermi level.", "The resistivity times λ is 9.68 × 10⁻¹⁶ Ω m² along a, 26.6 along c and 45.2 along b, with a harmonic mean of 18.4."]}, "run_times": {"this_property": ["r²SCAN single point with band energies (8 atoms, 288 k-points, bands at 88 k-points): 42 s on 4 vCPUs (Intel Xeon).", "r²SCAN single point with band energies, 6 runs (8 atoms, 288 k-points): from 15 s (bands at 238 k-points) to 32 s (bands at 320 k-points) on 16 vCPUs, summing to 2.3 min.", "BoltzTraP2, band interpolation and Boltzmann transport, 4 runs (8 atoms, 8 bands): from 3 s (88 irreducible k-points) to 16 s (1,540 irreducible k-points) on 4 vCPUs (AMD EPYC), summing to 27 s.", "Together these used 42 vCPU-minutes."]}}